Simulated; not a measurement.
{"film": "amorphous In–Ga oxide (In:Ga = 1:2)", "defect": "one added H", "method": "Plane-wave PAW DFT in VASP 6.6.1, with the potentials In_d, Ga_d_GW, Zn, O and H, at 450 eV, in a periodic amorphous cell of about 72 metal atoms, made self-consistent at the one k-point (¼, ¼, ¼). Each run begins with a rough one in PBEsol, which in a charged cell gives a BRMIX warning, as it starts from neutral atoms. Every run is a single point at a structure that r²SCAN relaxed in our DFT code, in a cell that a learned potential had quenched. A defect's structure is a minimum from a search about one site. It needn't be the lowest there, nor its charge the stable one. The cell has one defect for about 100 O, and a uniform background cancels any charge. Its O are matched to the perfect film's by the least movement, which also names any vacant site, and a distance from the defect is from the nearest of that site and its H. r²SCAN and LAK are meta-GGAs, and HSE06 is a screened hybrid. A quadrupole coupling, as NMR sees it, is C_Q = eQV_zz/h, where V_zz is the largest principal value in size of the electric field gradient at the nucleus, with the atoms at rest and no spin. η is that tensor's asymmetry, from 0 to 1, and near 1 the sign of C_Q means little. Q is 2.85783 for ²H, −25.58 for ¹⁷O, 772 for ¹¹⁵In, 107 for ⁷¹Ga and 122 for ⁶⁷Zn, in mb (Pyykkö, Mol. Phys. 116, 1328, 2018), the last good to 8%. The cores are frozen, so their polarisation is left out. The atoms described are any H, any hydroxyl's O, the nearest metal to any H on metal and, where electrons are trapped, the nearby metal or pair of metals whose spheres gain most s electrons in r²SCAN. Beside an H, those must also match the metals that hold the electrons in our DFT code. If that leaves no O or no metal, the most changed one is added, which is that within 4 Å whose 1s level the defect moves most, up or down. In, Ga and Zn count as bonded to O within 2.65, 2.35 and 2.5 Å, and to H within 2.45, 2.2 and 2.25, and H to O within 1.3.", "film's_making": "The film is modelled by 8 cubic, periodic and stoichiometric cells of 180 atoms, with no surface and no hydrogen of their own. A learned potential cooled each from a melt, at 10 K/ps from 1,900 to 700 K, at no pressure. r²SCAN relaxed the cells to zero pressure, though a cube keeps a shear stress of about 1 GPa, and aged them: it put a vacancy (neutral, and +2) or a proton at each O, or a hydride beside each metal atom, relaxed, undid that and relaxed again, and kept any form that was over 0.04 eV lower with no O–O or metal–metal bond. A wider search can still find lower ones. A sputtered or ALD film isn't made so, and its structure may differ.", "known_errors": "Against PySCF's r²SCAN with all electrons in 11 small molecules, the gradients at In, Ga and Zn were on average 10 to 12% too small with the usual potentials, and 2 to 4% with semicore ones, which free the next s and p shells. With either they were about 4% too small at O, and 3% too large at H. In four cells of amorphous InGaZnO₄, semicore potentials raised In's by 10%, Ga's by 9% and Zn's by 4%. No value here is corrected for that. In five defects' cells with the usual potentials, a cutoff of 600 eV or four k-points moved an element's in r²SCAN by under 1% on average. No larger cell was tried, and no second code has repeated a film.", "lab_check": "Against seven measured couplings of Zn, Ga and O in crystalline oxides and hydroxides, r²SCAN's median miss was 20%, which misses our bar of 15%, LAK's 20% and HSE06's 18%. r²SCAN's were 20 to 26% too small at three Ga, 43% at the one Zn, and up to 17% too large at three O. With semicore potentials, which we tried afterwards, its median miss was 18%. We found none at In or H, or in a film.", "series": "Quadrupole couplings: added H atoms in amorphous In–Ga oxide (In:Ga = 1:2)", "cell": {"name": "cell 2, site 131", "atoms_with_no_defect": "In24 Ga48 O108", "side_Å": 13.1, "film's_density_g/cm³": 5.82}, "charge": "+1", "hydrogen_is": "a hydroxyl", "atoms_within_4_Å_of_the_defect_or_described_below,_by_their_numbers_in_this_cell,_xyz_in_Å": "H 180: 0.00 0.00 0.00; O 78: 0.60 -0.46 -0.62; O 93: -1.16 0.67 1.32; Ga 37: -1.30 -1.14 1.72; In 21: 2.40 0.65 -0.33; O 76: -2.01 0.37 -1.46; Ga 64: -2.18 1.46 0.04; In 3: -0.16 -2.43 -1.11; O 131: -1.82 -1.98 0.18; O 109: 1.52 1.93 1.25; Ga 24: -0.64 1.08 -2.50; O 179: 1.07 1.91 -1.79; O 170: 0.23 -1.72 2.57; O 86: 2.93 -0.78 1.32; O 143: -1.48 3.03 -0.58; O 77: 1.39 -3.16 0.28; Ga 36: 0.45 2.15 2.74; Ga 40: -3.03 -1.34 -1.42; O 80: -1.66 -2.00 -2.54; Ga 54: 1.87 -2.45 1.99; In 10: 0.48 3.70 -0.67; O 167: 1.29 -2.69 -2.57; O 81: -0.15 0.89 3.88", "nuclei": [{"nucleus": "²H of atom 180", "is": "a hydroxyl's H", "neighbours_(and_how_many_O_each_metal_has)": "nearest O at 0.980 and 1.88 Å; its O has In at 2.13 Å (6 O), In at 2.17 Å (6 O)", "C_Q_MHz": {"r²SCAN": 0.244, "LAK": 0.243, "HSE06": 0.245}, "η": {"r²SCAN": 0.08, "LAK": 0.08, "HSE06": 0.08}}, {"nucleus": "¹⁷O of atom 78", "is": "a hydroxyl's O", "neighbours_(and_how_many_O_each_metal_has)": "In at 2.13 Å (6 O), In at 2.17 Å (6 O); H at 0.980 Å", "from_the_defect_Å": 0.98, "in_the_perfect_film": "Ga at 2.11 Å (5 O), In at 2.18 Å (6 O), In at 2.18 Å (6 O), In at 2.31 Å (5 O)", "moved_from_there_Å": 0.88, "in_the_perfect_film_in_r²SCAN": {"C_Q_MHz": -2.26, "η": 0.86}, "C_Q_MHz": {"r²SCAN": 6.25, "LAK": 6.16, "HSE06": 6.41}, "η": {"r²SCAN": 0.79, "LAK": 0.93, "HSE06": 0.74}}, {"nucleus": "⁷¹Ga of atom 54", "is": "the most changed metal within 4 Å", "neighbours": "O at 1.89, 1.91, 2.04, 2.05 and 2.09 Å; nearest metal Ga at 3.02 Å", "from_the_defect_Å": 3.66, "in_the_perfect_film": "O at 1.90, 1.91, 1.98, 2.00, 2.14 and 2.33 Å; nearest metal Ga at 2.99 Å", "moved_from_there_Å": 0.05, "in_the_perfect_film_in_r²SCAN": {"C_Q_MHz": 30.6, "η": 0.23}, "C_Q_MHz": {"r²SCAN": 26.1, "LAK": 26.5, "HSE06": 26.9}, "η": {"r²SCAN": 0.24, "LAK": 0.24, "HSE06": 0.25}}], "other_atoms_within_4_Å": {"columns": "the atom (and its neighbours), its distance from the defect in Å, C_Q in MHz in the perfect film in r²SCAN, the same here in r²SCAN, LAK and HSE06, and η here in r²SCAN", "rows": ["O 93 (Ga2) 1.88 5.14 -4.61 -4.40 -4.78 0.75", "Ga 37 (4 O) 2.44 8.3 -7.8 -7.9 -8.0 0.37", "In 21 (6 O) 2.50 170 128 125 137 0.49", "O 76 (Ga3) 2.51 6.40 6.49 6.15 6.65 0.62", "Ga 64 (4 O) 2.62 -11.4 -12.6 -12.7 -13.3 0.25", "In 3 (6 O) 2.68 184 168 167 177 0.94", "O 131 (In2Ga2) 2.70 -2.52 -2.68 -2.58 -2.73 0.57", "O 109 (InGa2) 2.76 4.34 4.03 3.76 4.24 0.84", "Ga 24 (4 O, was 5 O) 2.80 20.6 -19.8 -20.0 -20.8 0.91", "O 179 (In3Ga) 2.83 2.16 2.93 2.85 2.97 0.25", "O 170 (InGa2) 3.10 4.93 5.23 4.86 5.47 0.56", "O 86 (In2Ga2) 3.31 -1.92 -1.15 -1.08 -1.18 0.13", "O 143 (InGa2) 3.42 4.86 4.91 4.59 5.08 0.33", "O 77 (InGa2) 3.46 3.23 3.15 2.99 3.28 0.82", "Ga 36 (4 O) 3.51 -22.8 -20.7 -20.8 -21.5 0.79", "Ga 40 (6 O) 3.60 -24.8 -25.8 -26.1 -26.6 0.08", "O 80 (InGa2) 3.63 5.11 5.37 5.01 5.60 0.86", "In 10 (5 O) 3.79 -255 -275 -273 -291 0.35", "O 167 (In2Ga) 3.94 -4.53 5.57 5.03 5.88 0.84", "O 81 (In2Ga) 3.98 5.08 5.39 5.09 5.60 0.21"]}, "run_times": ["r²SCAN ground state, with core levels and field gradients, in VASP, 2 runs (180 to 181 atoms): 566 to 780 s each on 16 vCPUs (AMD EPYC, Intel Xeon).", "LAK ground state, with core levels and field gradients, in VASP (181 atoms): 1,005 s on 16 vCPUs (AMD EPYC).", "HSE06 ground state, with core levels and field gradients, in VASP (181 atoms): 3,517 s on 16 vCPUs (AMD EPYC)."]}